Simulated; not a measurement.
{"series": "Ru through monolayer 1H-MoS₂ with no defect, under biaxial tension", "what_changes": "the strain", "about": "These values are gathered from the members' own records, and the series may have further members that aren't given here. A pair of members is compared in the methods that have both. The methods disagree on it if two put it in opposite orders, each by more than any stated margin, and it's otherwise too close to tell if one is within that margin. Signs are counted likewise. A percentage is null where the mean size is within the margin. Agreement between methods doesn't show that they're right.", "quantities": [{"quantity": "the barrier for one neutral atom to pass through, from where it lands on the upper face (0 where it falls into the opening; a low one can hide a deep trap, as it leaves out the energy to get away), in eV", "methods_and_checks": ["Plane-wave PAW DFT in our DFT code, on a neutral, free-standing sheet. r²SCAN+rVV10 (in TaS₂ and NbS₂, rev-vdW-DF2) relaxed the minima and paths, which the learned potential PET-MAD-S 1.6 proposed, and the other functionals are single points at its structures. The barriers are unchecked, as we found no measured one for a metal's passage through a known opening. Against related measurements, mostly on supported sheets or bulk crystals, r²SCAN+rVV10 missed two of our marks. Taking a top under the free atom's energy plus 0.3 eV as passable, it gave 4 of 5 reported outcomes (3 of them inferred with DFT's help), but not the only one that was blocked, Au at bilayer silica. For K on graphene it gave a binding 46% (0.46 eV) stronger, and a height just over 7% lower, than those on graphite, against marks of 25% and 7%. It met our marks on 6 bond lengths in graphene's holes (1.2% off on average; 4 are EXAFS fits of N-doped carbon powders) and on adatoms' sites and magnetism (5 of 6 right, but not Co's site). The search can miss a lower path or minimum. A second one, with other random starts and twice the effort, moved 5 of 58 random cases' barriers by over 0.1 eV: one down by 0.4 eV (53%), and four up by 8 to 14%. Another learned potential led DFT to a barrier over 0.1 eV lower in 2 of 27 (by 4 to 5%), and to such a deeper minimum in 1 of 28 (by 7% of its binding). Cells about twice as large moved 10 barriers by 0.05 eV on average (1.5% of their mean, but 45% of the smallest), and their binding energies by up to 7%, though the cases that depend most on the k-mesh weren't among them. In 4 cases VASP, on the same structures, differed by up to 0.02 eV in the barrier (at most 8%) and up to 0.13 eV in the binding energy (29% of that one)."], "members": [{"member": "0%", "note": "In r²SCAN+rVV10 the cell's moment is 2 μB at the upper landing and 0 at the top, so the barrier assumes that the spin changes freely on the way.", "r²SCAN+rVV10": 3.33, "HSE06+rVV10": 2.98, "rev-vdW-DF2": 3.08, "RPBE": 3.54}, {"member": "2%", "note": "In r²SCAN+rVV10 the cell's moment is 2 μB at the upper landing and 0 at the top, so the barrier assumes that the spin changes freely on the way.", "r²SCAN+rVV10": 2.25, "HSE06+rVV10": 1.82, "rev-vdW-DF2": 2.02, "RPBE": 2.48}, {"member": "4%", "note": "In r²SCAN+rVV10 the cell's moment is 2 μB at the upper landing and 0 at the top, so the barrier assumes that the spin changes freely on the way.", "r²SCAN+rVV10": 1.17, "HSE06+rVV10": 0.95, "rev-vdW-DF2": 0.95, "RPBE": 1.34}, {"member": "6%", "note": "A trap lies on the path, out of which the atom has to climb about 1.4 eV in r²SCAN+rVV10, more than the barrier from above. In r²SCAN+rVV10 the cell's moment is 2 μB at the upper landing and 0 at the top, so the barrier assumes that the spin changes freely on the way. The finer k-mesh moved r²SCAN+rVV10's barrier from 0.33 to 0.40 eV, so it probably depends on the cell's size too.", "r²SCAN+rVV10": 0.4, "HSE06+rVV10": 0.11, "rev-vdW-DF2": 0.23, "RPBE": 0.67}], "agreement": {"margin": 0.1, "all methods": {"on_each_member's_sign": {"agree": 4, "disagree": 0}, "on_each_pair's_order": {"agree": 6, "disagree": 0}}, "HSE06+rVV10 against r²SCAN+rVV10": {"on_each_member's_sign": {"agree": 4, "disagree": 0}, "on_each_pair's_order": {"agree": 6, "disagree": 0}, "mean_difference": -0.323, "mean_absolute_difference_as_percent_of_the_mean_size": 18.0, "mean_absolute_difference_in_changes_between_members_as_percent_of_their_mean_size": 7.0}, "rev-vdW-DF2 against r²SCAN+rVV10": {"on_each_member's_sign": {"agree": 4, "disagree": 0}, "on_each_pair's_order": {"agree": 6, "disagree": 0}, "mean_difference": -0.217, "mean_absolute_difference_as_percent_of_the_mean_size": 12.2, "mean_absolute_difference_in_changes_between_members_as_percent_of_their_mean_size": 2.5}, "RPBE against r²SCAN+rVV10": {"on_each_member's_sign": {"agree": 4, "disagree": 0}, "on_each_pair's_order": {"agree": 6, "disagree": 0}, "mean_difference": 0.22, "mean_absolute_difference_as_percent_of_the_mean_size": 12.3, "mean_absolute_difference_in_changes_between_members_as_percent_of_their_mean_size": 3.2}}}, {"quantity": "the atom's binding energy in the deepest minimum that was found at the opening with the sheet's atoms in their places, from the free atom (positive where it binds), in eV", "methods_and_checks": ["Plane-wave PAW DFT in our DFT code, on a neutral, free-standing sheet. r²SCAN+rVV10 (in TaS₂ and NbS₂, rev-vdW-DF2) relaxed the minima and paths, which the learned potential PET-MAD-S 1.6 proposed, and the other functionals are single points at its structures. The barriers are unchecked, as we found no measured one for a metal's passage through a known opening. Against related measurements, mostly on supported sheets or bulk crystals, r²SCAN+rVV10 missed two of our marks. Taking a top under the free atom's energy plus 0.3 eV as passable, it gave 4 of 5 reported outcomes (3 of them inferred with DFT's help), but not the only one that was blocked, Au at bilayer silica. For K on graphene it gave a binding 46% (0.46 eV) stronger, and a height just over 7% lower, than those on graphite, against marks of 25% and 7%. It met our marks on 6 bond lengths in graphene's holes (1.2% off on average; 4 are EXAFS fits of N-doped carbon powders) and on adatoms' sites and magnetism (5 of 6 right, but not Co's site). The search can miss a lower path or minimum. A second one, with other random starts and twice the effort, moved 5 of 58 random cases' barriers by over 0.1 eV: one down by 0.4 eV (53%), and four up by 8 to 14%. Another learned potential led DFT to a barrier over 0.1 eV lower in 2 of 27 (by 4 to 5%), and to such a deeper minimum in 1 of 28 (by 7% of its binding). Cells about twice as large moved 10 barriers by 0.05 eV on average (1.5% of their mean, but 45% of the smallest), and their binding energies by up to 7%, though the cases that depend most on the k-mesh weren't among them. In 4 cases VASP, on the same structures, differed by up to 0.02 eV in the barrier (at most 8%) and up to 0.13 eV in the binding energy (29% of that one)."], "members": [{"member": "0%", "r²SCAN+rVV10": 2.85, "HSE06+rVV10": 2.49, "rev-vdW-DF2": 3.2, "RPBE": 2.26}, {"member": "2%", "r²SCAN+rVV10": 2.97, "HSE06+rVV10": 2.62, "rev-vdW-DF2": 3.29, "RPBE": 2.36}, {"member": "4%", "r²SCAN+rVV10": 3.2, "HSE06+rVV10": 2.85, "rev-vdW-DF2": 3.7, "RPBE": 2.45}, {"member": "6%", "note": "In its deepest minimum the guest has opened a bond of the sheet, and pushed one Mo 1.5 Å from its site. That minimum still counts, as each atom keeps at least half of its bonds. The finer k-mesh moved r²SCAN+rVV10's barrier from 0.33 to 0.40 eV, so it probably depends on the cell's size too.", "r²SCAN+rVV10": 4.24, "HSE06+rVV10": 4.42, "rev-vdW-DF2": 4.65, "RPBE": 3.27}], "agreement": {"margin": 0.1, "all methods": {"on_each_member's_sign": {"agree": 4, "disagree": 0}, "on_each_pair's_order": {"agree": 4, "disagree": 0, "too_close_to_tell": 2}}, "HSE06+rVV10 against r²SCAN+rVV10": {"on_each_member's_sign": {"agree": 4, "disagree": 0}, "on_each_pair's_order": {"agree": 6, "disagree": 0}, "mean_difference": -0.22, "mean_absolute_difference_as_percent_of_the_mean_size": 9.4, "mean_absolute_difference_in_changes_between_members_as_percent_of_their_mean_size": 36.8}, "rev-vdW-DF2 against r²SCAN+rVV10": {"on_each_member's_sign": {"agree": 4, "disagree": 0}, "on_each_pair's_order": {"agree": 5, "disagree": 0, "too_close_to_tell": 1}, "mean_difference": 0.395, "mean_absolute_difference_as_percent_of_the_mean_size": 11.9, "mean_absolute_difference_in_changes_between_members_as_percent_of_their_mean_size": 13.6}, "RPBE against r²SCAN+rVV10": {"on_each_member's_sign": {"agree": 4, "disagree": 0}, "on_each_pair's_order": {"agree": 4, "disagree": 0, "too_close_to_tell": 2}, "mean_difference": -0.73, "mean_absolute_difference_as_percent_of_the_mean_size": 22.0, "mean_absolute_difference_in_changes_between_members_as_percent_of_their_mean_size": 29.1}}}]}